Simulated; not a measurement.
{"formula": "V4C2As", "space_group": "Pnma", "property": "Bader charges", "method": {"name": "r²SCAN, with Bader's analysis of the density", "program": "our DFT code", "known_error": "In our tests on over 100 crystals, our DFT code's and VASP's mean charges of an element differed by 0.01 e in the median, and by about 0.3 e at most, in perchlorates, where our DFT code's match a calculation with all the electrons."}, "notes": ["Sites are numbered by element in the order of the structure's list, and are given only where an element's atoms differ by 0.05 e or more.", "A Bader charge is not an oxidation state: in a salt it's usually smaller, and in an alloy it also counts how the atoms share the space.", "Our own script averages the atoms' charges, and gives any maximum of the density on a bond between two like atoms of a non-metal or metalloid to those atoms.", "Electrons between the atoms, as in an electride, count as an atom's unless the density has a maximum there."], "caution": "The crystal's structure or ground state is in some doubt; see the notes after the results.", "values": {"mean_charges_e": {"V": 1.23, "C": -1.83, "As": -1.25}, "charges_of_unlike_sites_e": {"V1": 1.24, "V2": 1.22, "V3": 1.25, "V4": 1.2}, "mean_basin_volumes_Å3": {"V": 9.3, "C": 11.1, "As": 18.6}}, "structure": {"cell": {"a": 9.362, "b": 3.008, "c": 11.095}, "sites": [["V", "4c", 0.0327, 0.25, 0.2156], ["V", "4c", 0.1157, 0.25, 0.9765], ["V", "4c", 0.1972, 0.25, 0.6354], ["V", "4c", 0.4135, 0.25, 0.93], ["C", "4c", 0.4149, 0.25, 0.5971], ["C", "4c", 0.4494, 0.25, 0.1081], ["As", "4c", 0.2655, 0.25, 0.3258]], "relaxed_in": "r²SCAN", "starting_structure": "a calculated one from the Alexandria database"}, "ground_state": {"method": "r²SCAN", "program": "our DFT code", "energy_above_hull_meV_per_atom": 42, "magnetic_order": "antiferromagnetic", "kind_of_order_is_decided_in_this_method": false}, "notes_on_the_results": {"notes": ["The remaining notes are on the crystal's structure and ground state.", "The magnetic order is undecided, since the lowest states are too close to rank with confidence. Only some starts reach its moments, and DFT often gives such a metal moments that the real one lacks, so this one's may not be real."]}, "run_times": {"this_property": ["Our DFT code, r²SCAN single point with Bader charges (56 atoms, 144 k-points, spin-polarised): 27 min on 16 vCPUs (Intel Xeon)."]}}